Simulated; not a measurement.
{"formula": "Cs2CO3", "space_group": "P2_1/c", "property": "relaxed structure and formation energy", "method": {"name": "r²SCAN", "program": "dft", "known_error": "On oxides and halides in our tests, it missed measured formation enthalpies by 0.07 eV per atom and volumes by 1% on average. Its competing phases and elements may have used one too. Put on one zero, their energies agreed within 0.13 meV per atom in nine of ten, but about one magnetic run in fifty ended in another state."}, "notes": ["The hull is built from a list of measured and predicted phases of these elements, in the same method. Most of those were relaxed by a learned potential and then loosely by DFT, which in a few left the potential's cell as it was.", "A label such as Cs1 counts that element's sites, in the structure's order.", "The formation energy is relative to bcc Cs, graphite and O₂ molecules.", "The gap in r²SCAN is typically 20 to 30% too narrow, by our tests."], "structure": {"cell": {"a": 6.105, "b": 10.106, "c": 8.301, "beta": 97.15}, "sites": [["Cs", "4e", 0.2453, 0.1976, 0.4857], ["Cs", "4e", 0.2528, 0.5886, 0.3324], ["C", "4e", 0.2675, 0.5708, 0.7389], ["O", "4e", 0.1331, 0.606, 0.8395], ["O", "4e", 0.2458, 0.044, 0.1688], ["O", "4e", 0.4252, 0.6487, 0.7073]], "relaxed_in": "r²SCAN", "before_relaxation": {"source": "a calculated one from the Materials Project", "space_group": "P2_1/c", "cell": {"a": 6.166, "b": 10.399, "c": 7.989, "beta": 97.02}, "sites": [["Cs", "4e", 0.2385, 0.2163, 0.4773], ["Cs", "4e", 0.2582, 0.5834, 0.3183], ["C", "4e", 0.2542, 0.5803, 0.7367], ["O", "4e", 0.0982, 0.6262, 0.8141], ["O", "4e", 0.2415, 0.0364, 0.1774], ["O", "4e", 0.4234, 0.6504, 0.7154]]}}, "values": {"formation_energy_eV_per_atom": -1.882, "energy_above_hull_meV_per_atom": 0, "cohesive_energy_eV_per_atom": 4.8, "band_gap_eV": 3.99, "gap_is_direct": false, "least_direct_gap_eV": 4.0, "density_g_per_cm3": 4.26, "volume_Å3_per_atom": 21.17, "magnetic_order": "none", "dimensions_of_bonding": 3, "is_polar": false, "nearest_neighbours_Å": {"C–O": 1.29, "Cs–O": 3.02}, "neighbours": {"Cs1": "7 O (6 at 3.02 to 3.34 and 1 at 3.87 Å) and 2 C at 3.41 and 3.74 Å [1 more O at 4.00 Å]", "Cs2": "8 O at 3.08 to 3.26 Å and 4 C at 3.37 to 3.54 Å", "C": "3 O (1 at 1.29 and 2 at 1.30 Å) and 5 Cs at 3.37 to 3.54 Å", "O1": "1 C at 1.29 Å and 5 Cs (4 at 3.02 to 3.34 and 1 at 3.87 Å)", "O2": "1 C at 1.30 Å and 5 Cs at 3.02 to 3.10 Å", "O3": "1 C at 1.30 Å and 5 Cs (2 at 3.08, 2 at 3.14 and 1 at 3.22 Å)"}, "shortest_distances_of_other_pairs_Å": {"Cs–Cs": 3.9}, "lowest_mixture_of_other_formulas": [{"formula": "Cs2C2O5", "space_group": "P2_1", "share_of_atoms": 0.75, "formation_energy_eV_per_atom": -1.755, "structure_is_from": "our own calculations"}, {"formula": "Cs2O", "space_group": "R-3m", "share_of_atoms": 0.25, "formation_energy_eV_per_atom": -1.115, "structure_is_from": "the Materials Project"}], "energy_above_that_mixture_meV_per_atom": -287}, "measured": ["The measured heat capacity is 20.65 J/(K·mol of atoms), at 298 K, from a thermochemical table (quoted by the CRC Handbook of Chemistry and Physics, 2000).", "The measured standard entropy is 34.08 J/(K·mol of atoms), at 298 K, from a thermochemical table (quoted by the CRC Handbook of Chemistry and Physics, 2000).", "Measured: density 4.24 g/cm³.", "Measured: density 4.24 g/cm³ (monoclinic, 298 K).", "Measured: formation enthalpy -274.2 kcal/mol (298 K).", "Measured: formation enthalpy -1139.7 kJ/mol (298 K).", "Measured: formation enthalpy -2.005 eV/atom.", "Measured: volume 21.21 Å³/atom (diffraction)."], "notes_on_the_results": {"notes": ["DFT reaches this structure both by itself and after a learned potential has taken the relaxation's first steps. No distortion of lower symmetry was looked for, except any that an order of spins or orbitals brings, so the crystal may be unstable against one.", "Another structure of this formula, one built by analogy with a form of Rb₂CO₃, in space group Pnma, lies 4 meV per atom above the crystal, which counts as a tie, and its volume is about 3% larger.", "No moments survive from a start with parallel spins.", "The band gap is indirect, from a point near k = (0.22, 0, −0.19) to Γ. At their nearest, the two edges' k-points lie 0.25 Å⁻¹ apart. The least direct gap lies at Γ. Here k is in the reciprocal axes of the conventional cell."]}, "run_times": {"relaxation_and_ground_state": ["The learned potential PET-MAD, first guess at the structure, which DFT may not use (24 atoms): 13 s on 4 vCPUs (Intel Xeon).", "r²SCAN single point, 3 runs (24 atoms): from 10 s (24 k-points, spin-polarised) to 15 s (80 k-points) on 16 vCPUs (AMD EPYC), summing to 38 s.", "r²SCAN relaxation, 2 runs (24 atoms): 12 s (12 k-points, 8 steps) and 16 s (24 k-points, 9 steps) on 16 vCPUs (AMD EPYC).", "r²SCAN single point with band energies, 2 runs (24 atoms, 24 k-points): 9 s (bands at 21 k-points) and 15 s (bands at 75 k-points) on 16 vCPUs (AMD EPYC).", "Together these used 25 vCPU-minutes."]}}